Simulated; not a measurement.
{"formula": "IrPtZn4Ge2", "space_group": "P-6m2", "property": "orbital make-up of the electronic states", "method": {"name": "r²SCAN, with Löwdin's projections of the states", "program": "our DFT code", "known_error": "In our tests on 61 crystals, our DFT code and VASP agreed within 0.05 eV on a centre and 1 point on a share nine times in ten, but another choice of orbitals often changes a share by 10 to 60% of itself, and typically moves a centre by 0.1 eV, or by 0.3 for an early metal's d and 0.7 for a metal's p."}, "notes": ["Our DFT code projects the states on free atoms' orbitals, made orthogonal by Löwdin's method, and our own script averages over energy, so counts and shares are approximate.", "A shell's centre is the mean energy of the middle 80% of its filled states, over all its element's atoms, and its marks are the means around their 10% and 90% points. Its count includes its share of the bonds, so a formally empty shell has one too.", "In our tests against measurement (in arXiv:1505.05245 and arXiv:2007.11150), r²SCAN put the d states of Zn and Cd 1.6 to 3.2 eV too high.", "Energies are from the Fermi level, and states are counted down to −12 eV, or −17 for Zn 3d, Ge 4s and Ge 4p. A shell may have gaps between its marks, so its centre is a mean and needn't be a level. Weight in a distant band can pull a mark far out, and the centre too.", "Densities of states are of both spins, and are converged to about 5%, except beside narrow peaks and in dips. Those at the Fermi level are averaged over about 0.1 eV, so beside a steep edge they take in its tail.", "The rest of the states lies in shells that aren't named, such as most elements' outer s, or in no orbital, as between the atoms. Most metals' empty p shells aren't projected on, so their neighbours' counts and shares take in part of that weight.", "These states are calculated without spin–orbit coupling, which would split Ir 5d and Pt 5d."], "values": {"filled_shells": {"Ir 5d": {"electrons_per_atom": 8.4, "centre_eV": -3.54, "lower_mark_eV": -6.4, "upper_mark_eV": -1.6}, "Pt 5d": {"electrons_per_atom": 9.1, "centre_eV": -4.65, "lower_mark_eV": -7.0, "upper_mark_eV": -2.6}, "Zn 3d": {"electrons_per_atom": 10.0, "centre_eV": -7.88, "lower_mark_eV": -8.3, "upper_mark_eV": -7.2}, "Ge 4s": {"electrons_per_atom": 1.6, "centre_eV": -9.64, "lower_mark_eV": -11.7, "upper_mark_eV": -3.2}, "Ge 4p": {"electrons_per_atom": 3.3, "centre_eV": -4.47, "lower_mark_eV": -8.2, "upper_mark_eV": -1.0}}, "states_at_the_fermi_level_per_eV_per_atom": 0.17, "mean_states_per_eV_per_atom_in_ranges_from_the_fermi_level": {"−1.5 to 0 eV": 0.3, "−0.3 to 0 eV": 0.16, "0 to 0.3 eV": 0.16, "0 to 1.5 eV": 0.28}, "shares_at_the_fermi_level_percent": {"Ge 4p": 32, "Ir 5d": 18, "Ge 4s": 12, "Pt 5d": 10, "Zn 3d": 1, "the rest": 27}, "states_at_the_fermi_level_per_eV_per_atom_of_its_element": {"Ir 5d": 0.24, "Pt 5d": 0.13, "Zn 3d": 0.004, "Ge 4s": 0.081, "Ge 4p": 0.22}}, "structure": {"cell": {"a": 4.217, "c": 8.105}, "sites": [["Ir", "1a", 0, 0, 0], ["Pt", "1d", "1/3", "2/3", 0.5], ["Zn", "2g", 0, 0, 0.3208], ["Zn", "2h", "1/3", "2/3", 0.172], ["Ge", "1e", "2/3", "1/3", 0], ["Ge", "1f", "2/3", "1/3", 0.5]], "relaxed_in": "r²SCAN", "starting_structure": "a calculated one from the Open Quantum Materials Database"}, "ground_state": {"method": "r²SCAN", "program": "our DFT code", "energy_above_hull_meV_per_atom": 54, "magnetic_order": "none"}, "notes_on_the_results": {"notes": ["Within 1.5 eV of the Fermi level the density of states, per eV and atom and averaged over about 0.1 eV, is highest (0.53) at −1.25 eV. Within 1.5 eV of the Fermi level it is lowest (0.15) at −0.30 eV."]}, "run_times": {"this_property": ["Our DFT code, r²SCAN single point with density of states (8 atoms, 500 k-points, 2,592-point k-mesh for the density of states): 90 s on 4 vCPUs (Intel Xeon)."]}}